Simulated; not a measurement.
{"formula": "CsVS2", "space_group": "C2/c", "property": "magnetic ground state among collinear orders", "method": {"name": "r²SCAN+rVV10", "program": "dft", "known_error": "On insulators without a U in our tests, it told rightly whether a magnet has a net moment or is an antiferromagnet in 124 of 135, missed measured ordered moments by 0.4 μB on average, and gave an order to 9 of 22 that really have none. Its competing phases and elements may have used any of our builds. Put on one zero, their energies agreed within 0.13 meV per atom in nine of ten, but about one magnetic run in fifty ended in another state."}, "caution": "Some of these results are doubtful; see the notes after them.", "structure": {"cell": {"a": 7.353, "b": 12.323, "c": 5.549, "beta": 111.68}, "sites": [["Cs", "4e", 0, 0.152, 0.25], ["V", "4e", 0, 0.5018, 0.25], ["S", "8f", 0.1839, 0.4009, 0.0939]], "relaxed_in": "r²SCAN+rVV10", "starting_structure": "a calculated one, made by putting other elements into a structure from the Materials Project or the Crystallography Open Database and relaxing it with the learned potential PET-OMat"}, "values": {"magnetic_order": "none", "kind_of_order_is_decided_in_this_method": true, "net_moment_μB_per_formula_unit": 0.0}, "ground_state": {"method": "r²SCAN+rVV10", "program": "dft", "energy_above_hull_meV_per_atom": 66}, "notes_on_the_results": {"notes": ["No lower state came from starting with parallel or opposed spins.", "In r²SCAN+rVV10, a gap as narrow as this crystal's is often half the real one, or less."]}}